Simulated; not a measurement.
{"material": "amorphous SiO₂/largely crystalline HfO₂ with an oxide layer of 50% La and 50% Y", "family": "dipole layers between amorphous silica and largely crystalline hafnia", "design": {"dopant": "Y", "codopant": "La", "share": 50}, "added_cations_1e14_per_cm2": {"La": 3.63, "Y": 3.63}, "method": "Learned potentials made this structure. NEP89 quenched the two films, and PET-MAD relaxed them, and then, with every mass set to 25 u, melted the middle of the stack at 5000 K, held it at 3200 K for 4.5 ps, cooled it to 1400 K in 9 ps and then to 100 K, and relaxed it. r²SCAN at 500 eV (PAW, Γ point, dipole correction) then relaxed it for up to 12 steps, towards 0.12 eV/Å. Atoms tagged 0 stayed where the potentials put them, and those tagged 2 moved as one body. The undoped stacks' and crystalline oxides' values were calculated beforehand in the DFT code, with the same PAW files. A threshold shift is the vacuum step of a blank, which is the same stack with a layer of HfO₂, less this stack's.", "check_against_measurements": "This method missed its check: for six elements, differences between mean shifts were 0.32 V off, where 0.25 was allowed and predicting no change gives 0.44. That supports a large change's direction, and not its size. The other quantities are unchecked. Measured with Y alone, in other stacks: −0.14 V for 0.1 nm of its oxide, and −0.22 V for 0.7 nm (Zheng et al., IEEE Transactions on Electron Devices, 2022).", "limits": "There is no silicon channel, gate metal or fixed charge, and the layer was put at the interface by hand. The potentials have no explicit long-range electrostatics. PET-MAD's energies favour large dipoles more than r²SCAN's do, so it probably exaggerates differences between layers. The slab's free faces can set its gap. The melt's height is fixed by an assumed volume for each oxide, which the added thickness mostly repeats.", "note": "This is one small glass. Its step scatters from glass to glass by 0.6 to 1.2 V, depending on the layer, so only the mean of many is a prediction. A state's shares are as the DFT code divides it among the atoms, and another division would give other shares.", "zero_of_the_shifts": "The blank only adds HfO₂ to HfO₂, which should shift nothing, yet its vacuum step lies 0.26 ± 0.05 V from that of the stack with no layer, for an unknown cause. So the zero of these shifts is unsure by about that much, and those from the blank were mostly more negative than the measured ones.", "threshold_shift_of_all_cells_V": {"mean": -0.47, "standard_error": 0.073, "cells": 127, "mean_from_the_stack_with_no_layer": -0.209}, "r2SCAN": {"vacuum_step_hafnia_less_silica_eV": -0.917, "slab_gap_eV": 3.914, "highest_filled_state_shares": {"Si": 0.0, "O": 0.94, "Hf": 0.01, "La": 0.04, "Y": 0.01}, "lowest_empty_state_shares": {"Si": 0.0, "O": 0.39, "Hf": 0.6, "La": 0.0, "Y": 0.0}, "threshold_shift_V": -1.225, "largest_force_left_eV_per_angstrom": 0.059, "dopants": {"La": {"effective_coordination_number": 4.76, "oxygen_bond_angstrom": 2.403, "share_of_its_oxygens_on_Si": 0.47, "share_of_its_oxygens_on_Hf": 0.53}, "Y": {"effective_coordination_number": 5.23, "oxygen_bond_angstrom": 2.284, "share_of_its_oxygens_on_Si": 0.53, "share_of_its_oxygens_on_Hf": 0.53}}, "Si_O_Si_bridges": 40, "oxygens_on_one_Si": 16, "O_O_bonds": 0}, "structure_from_the_learned_potentials": {"cell_angstrom": [10.5, 10.5, 30.0], "elements": "Si Si O O O Si O Si Si O O Si O O Si O O O O O O Si O O Si Si Si Si O O O Si O O O O Si O Si O O O O O Si O O O Si O O Si O Si O O Si O O O Si O Si O O O O O Si O Si O Hf O Hf O O O O O O O O O Hf Hf Hf Hf O O O O O O O Hf Hf Hf O O O O O Hf Hf O O O O Hf O Hf O O O Hf O Hf Hf O Hf O O Hf O O O O Hf Hf Hf O Hf O O O O O Hf O Hf O O O La La O Y O Y Y O O O O Y O O La O O O La O", "tags": "11010011101110000100101101000010011000100000001101111100010111110011101111111111112121212122211211222122222122221212212212121221212111212111122211111111111111111111", "positions_angstrom": [[8.778, 6.694, 12.508], [5.762, 7.573, 9.768], [6.332, 1.3, 5.45], [3.69, 4.159, 12.178], [5.314, 8.679, 8.657], [4.929, 1.329, 6.303], [4.598, 1.816, 11.911], [7.667, 4.205, 10.762], [4.361, 6.088, 16.455], [9.841, 3.925, 7.177], [6.043, 4.065, 10.97], [8.713, 1.445, 11.918], [1.165, 3.743, 11.763], [1.359, 10.039, 5.696], [8.41, 9.022, 7.644], [3.289, 8.158, 5.876], [5.456, 6.79, 6.673], [8.317, 5.548, 11.395], [3.045, 9.826, 7.889], [9.927, 9.384, 7.215], [4.53, 6.654, 10.276], [8.284, 3.799, 7.638], [2.275, 1.61, 10.664], [9.693, 3.481, 14.389], [10.483, 0.13, 6.341], [10.407, 2.873, 15.715], [7.74, 1.018, 6.224], [6.879, 6.454, 7.367], [4.402, 2.863, 6.383], [0.426, 1.409, 7.211], [8.204, 2.911, 11.554], [3.821, 6.833, 6.656], [3.861, 0.31, 5.613], [4.029, 1.127, 15.791], [5.739, 3.382, 13.595], [8.003, 7.577, 7.039], [0.567, 2.962, 7.603], [3.082, 6.84, 8.134], [0.911, 2.469, 10.75], [7.867, 2.301, 7.21], [8.279, 9.181, 9.236], [9.19, 0.723, 5.47], [6.716, 6.516, 8.986], [3.444, 5.372, 6.029], [4.472, 10.071, 8.662], [1.948, 3.514, 7.028], [10.292, 1.469, 11.466], [4.227, 10.42, 10.193], [2.856, 9.693, 6.259], [8.991, 8.161, 11.632], [7.39, 1.238, 15.742], [3.491, 5.829, 9.315], [6.505, 8.359, 10.966], [7.693, 0.154, 14.563], [8.104, 3.951, 9.23], [0.556, 2.949, 9.221], [3.469, 4.04, 6.979], [2.208, 6.153, 12.875], [7.447, 10.14, 7.006], [10.271, 6.623, 13.092], [5.124, 3.363, 12.114], [5.844, 6.631, 16.14], [2.294, 4.944, 11.831], [0.451, 5.222, 18.519], [3.98, 4.497, 8.484], [5.157, 0.792, 7.837], [2.262, 5.516, 10.296], [8.017, 0.145, 11.24], [3.474, 0.748, 11.366], [7.414, 4.981, 6.942], [7.952, 9.098, 10.801], [7.711, 6.708, 13.69], [7.585, 1.596, 20.439], [2.358, 2.318, 20.764], [5.675, 9.043, 19.086], [9.079, 0.245, 20.356], [7.586, 8.195, 18.971], [7.52, 2.82, 18.874], [7.751, 5.41, 18.5], [0.292, 1.275, 15.649], [5.837, 2.544, 20.997], [6.259, 0.443, 19.42], [2.342, 9.523, 24.542], [4.484, 2.648, 18.693], [2.34, 2.839, 23.016], [2.32, 8.958, 18.998], [5.839, 8.088, 23.022], [9.36, 3.981, 18.831], [4.09, 6.684, 22.536], [9.397, 9.922, 17.49], [9.341, 9.519, 24.547], [7.59, 9.206, 22.729], [2.339, 1.462, 24.489], [9.328, 5.352, 20.492], [1.988, 9.608, 17.108], [4.092, 0.173, 24.114], [0.123, 9.732, 15.969], [9.519, 9.132, 19.255], [2.34, 6.713, 24.492], [0.59, 9.206, 22.726], [0.593, 6.685, 22.535], [3.817, 10.24, 19.68], [0.59, 3.956, 22.724], [5.84, 2.839, 23.016], [7.591, 0.172, 24.115], [2.338, 4.271, 24.543], [7.588, 6.686, 22.536], [0.934, 10.192, 19.753], [4.089, 1.435, 22.532], [7.591, 5.422, 24.115], [0.593, 1.434, 22.531], [9.34, 2.838, 23.016], [9.321, 2.742, 20.85], [5.842, 4.267, 24.546], [5.844, 5.382, 20.286], [4.09, 5.423, 24.117], [7.592, 1.434, 22.532], [6.077, 4.287, 18.423], [0.591, 5.422, 24.114], [9.341, 6.709, 24.489], [0.63, 6.369, 20.314], [4.091, 3.957, 22.728], [2.334, 7.813, 20.874], [9.34, 8.088, 23.02], [4.359, 5.426, 18.028], [4.093, 9.209, 22.725], [9.34, 1.458, 24.485], [1.341, 3.676, 15.944], [2.341, 8.089, 23.019], [4.089, 6.454, 20.41], [0.591, 0.173, 24.112], [5.339, 9.556, 17.19], [4.19, 1.551, 20.368], [2.449, 5.297, 20.243], [5.84, 9.517, 24.55], [3.718, 4.802, 15.668], [9.341, 4.269, 24.544], [9.29, 3.4, 16.829], [7.639, 6.551, 20.318], [6.498, 9.579, 14.498], [0.439, 1.462, 20.413], [5.841, 1.457, 24.484], [7.591, 3.957, 22.726], [5.838, 6.708, 24.491], [0.951, 6.267, 15.247], [1.332, 8.382, 12.437], [9.35, 7.826, 20.896], [5.734, 1.298, 17.173], [0.587, 7.804, 18.883], [7.565, 3.313, 14.936], [3.665, 9.38, 15.692], [4.045, 7.794, 18.903], [9.902, 7.63, 15.994], [2.88, 10.229, 12.446], [9.003, 9.701, 14.679], [7.623, 7.829, 15.492], [6.119, 3.495, 16.605], [3.213, 7.223, 16.198], [2.333, 3.906, 18.244], [1.514, 8.786, 14.541], [8.136, 1.302, 13.433], [5.812, 7.903, 20.884], [3.366, 2.904, 14.658], [0.429, 2.566, 18.797]]}, "structure_after_r2SCAN": {"cell_angstrom": [10.5, 10.5, 30.0], "elements": "Si Si O O O Si O Si Si O O Si O O Si O O O O O O Si O O Si Si Si Si O O O Si O O O O Si O Si O O O O O Si O O O Si O O Si O Si O O Si O O O Si O Si O O O O O Si O Si O Hf O Hf O O O O O O O O O Hf Hf Hf Hf O O O O O O O Hf Hf Hf O O O O O Hf Hf O O O O Hf O Hf O O O Hf O Hf Hf O Hf O O Hf O O O O Hf Hf Hf O Hf O O O O O Hf O Hf O O O La La O Y O Y Y O O O O Y O O La O O O La O", "tags": "11010011101110000100101101000010011000100000001101111100010111110011101111111111112121212122211211222122222122221212212212121221212111212111122211111111111111111111", "positions_angstrom": [[8.692, 6.615, 12.496], [5.749, 7.565, 9.765], [6.332, 1.3, 5.45], [3.706, 4.175, 12.123], [5.314, 8.679, 8.657], [4.929, 1.329, 6.303], [4.494, 1.774, 11.998], [7.614, 4.141, 10.748], [4.204, 5.921, 16.311], [9.841, 3.925, 7.177], [5.993, 3.932, 10.86], [8.716, 1.414, 11.915], [1.167, 3.72, 11.751], [1.359, 10.039, 5.696], [8.41, 9.022, 7.644], [3.289, 8.158, 5.876], [5.456, 6.79, 6.673], [8.194, 5.507, 11.373], [3.045, 9.826, 7.889], [9.927, 9.384, 7.215], [4.525, 6.639, 10.268], [8.284, 3.799, 7.638], [2.262, 1.589, 10.615], [9.739, 3.313, 14.37], [10.483, 0.13, 6.341], [10.386, 2.655, 15.713], [7.74, 1.018, 6.224], [6.879, 6.454, 7.367], [4.402, 2.863, 6.383], [0.426, 1.409, 7.211], [8.178, 2.871, 11.559], [3.821, 6.833, 6.656], [3.861, 0.31, 5.613], [4.015, 0.843, 15.834], [5.82, 3.337, 13.491], [8.003, 7.577, 7.039], [0.567, 2.962, 7.603], [3.082, 6.84, 8.134], [0.908, 2.457, 10.742], [7.867, 2.301, 7.21], [8.279, 9.181, 9.236], [9.19, 0.723, 5.47], [6.716, 6.516, 8.986], [3.444, 5.372, 6.029], [4.472, 10.071, 8.662], [1.948, 3.514, 7.028], [10.286, 1.46, 11.447], [4.248, 10.447, 10.186], [2.856, 9.693, 6.259], [8.938, 8.091, 11.632], [7.435, 1.051, 15.725], [3.484, 5.82, 9.314], [6.476, 8.358, 10.964], [7.724, 0.0, 14.511], [8.104, 3.951, 9.23], [0.556, 2.949, 9.221], [3.469, 4.04, 6.979], [2.156, 6.149, 12.816], [7.447, 10.14, 7.006], [10.197, 6.464, 13.014], [5.09, 3.317, 12.062], [5.73, 6.429, 16.172], [2.291, 4.921, 11.808], [0.226, 4.829, 18.571], [3.98, 4.497, 8.484], [5.157, 0.792, 7.837], [2.246, 5.493, 10.268], [8.038, 0.109, 11.231], [3.417, 0.704, 11.356], [7.414, 4.981, 6.942], [7.934, 9.067, 10.802], [7.642, 6.628, 13.688], [7.341, 1.271, 20.367], [2.132, 1.921, 20.636], [5.432, 8.671, 19.02], [8.823, -0.094, 20.225], [7.348, 7.819, 18.926], [7.239, 2.415, 18.714], [7.502, 5.023, 18.435], [0.125, 1.041, 15.716], [5.607, 2.205, 20.945], [5.994, 0.07, 19.445], [2.097, 9.151, 24.483], [4.315, 2.304, 18.641], [2.095, 2.467, 22.957], [2.09, 8.586, 18.922], [5.594, 7.716, 22.963], [9.11, 3.637, 18.785], [3.845, 6.312, 22.477], [9.086, 9.454, 17.357], [9.096, 9.147, 24.488], [7.345, 8.834, 22.67], [2.094, 1.09, 24.43], [9.05, 5.004, 20.453], [1.805, 9.401, 17.108], [3.847, -0.199, 24.054], [0.005, 9.47, 15.932], [9.288, 8.761, 19.169], [2.096, 6.341, 24.432], [0.345, 8.834, 22.667], [0.348, 6.313, 22.476], [3.581, 9.848, 19.623], [0.345, 3.584, 22.664], [5.595, 2.467, 22.957], [7.346, -0.2, 24.056], [2.093, 3.899, 24.484], [7.344, 6.314, 22.476], [0.677, 9.804, 19.68], [3.844, 1.063, 22.473], [7.346, 5.05, 24.056], [0.348, 1.062, 22.472], [9.096, 2.466, 22.957], [9.064, 2.393, 20.788], [5.597, 3.895, 24.486], [5.547, 5.029, 20.119], [3.845, 5.051, 24.058], [7.347, 1.062, 22.473], [5.785, 3.958, 18.256], [0.346, 5.05, 24.055], [9.096, 6.337, 24.43], [0.374, 6.022, 20.273], [3.846, 3.585, 22.669], [2.086, 7.47, 20.823], [9.096, 7.716, 22.961], [4.072, 5.002, 17.738], [3.849, 8.837, 22.666], [9.096, 1.086, 24.426], [1.335, 3.407, 16.015], [2.097, 7.717, 22.96], [3.839, 6.122, 20.4], [0.346, -0.199, 24.053], [5.24, 9.231, 17.144], [3.996, 1.163, 20.289], [2.225, 4.951, 20.243], [5.595, 9.145, 24.491], [3.612, 4.894, 15.199], [9.096, 3.897, 24.484], [9.181, 3.211, 16.755], [7.374, 6.183, 20.24], [6.51, 9.45, 14.492], [0.179, 1.069, 20.347], [5.597, 1.085, 24.424], [7.346, 3.585, 22.667], [5.593, 6.336, 24.432], [0.929, 5.987, 15.105], [1.162, 8.323, 12.4], [9.117, 7.475, 20.826], [5.764, 0.931, 17.146], [0.36, 7.428, 18.807], [7.59, 3.123, 14.896], [3.478, 9.203, 15.657], [3.823, 7.401, 18.849], [9.865, 7.374, 15.867], [2.782, 10.148, 12.365], [9.027, 9.535, 14.506], [7.526, 7.678, 15.524], [5.824, 3.158, 16.399], [3.068, 7.089, 16.231], [2.087, 3.461, 18.352], [1.444, 8.682, 14.518], [8.129, 1.216, 13.422], [5.575, 7.525, 20.841], [3.699, 2.768, 14.761], [0.129, 2.158, 18.736]]}, "run_times": ["melt and quench of 2 cells with the learned potential PET-MAD, 64 runs (164 atoms): 2,555 to 6,030 s each on 4 vCPUs (AMD EPYC, Intel Xeon).", "r²SCAN relaxation, 128 runs (164 atoms): 91 to 1,056 s each on 16 vCPUs (AMD EPYC, Intel Xeon).", "HSE06 single point, 4 runs (164 atoms): 394 to 1,043 s each on 16 vCPUs (AMD EPYC, Intel Xeon)."]}